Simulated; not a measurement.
{"material": "A free film of monoclinic (P2₁/c) HfO2 with (001) faces, 6 layers of cations thick, in a 2×1 cell, at its crystal's own lattice, bare, doped with 1 × (1 Ca for Hf and 1 O vacancy) in the cell", "series": ["A free film of HfO2, 6 layers of cations thick, with 4 in each, at its crystal's own lattice, doped with 1 × (1 Ca for Hf and 1 O vacancy) in the cell. What changes is the phase and its face.", "A free film of monoclinic (P2₁/c) HfO2 with (001) faces, 6 layers of cations thick, in a 2×1 cell, at its crystal's own lattice, bare, doped with 1 × (a dopant's neutral group) in the cell. What changes is the dopant.", "A free film of a compound in the phase monoclinic (P2₁/c) with (001) faces, 6 layers of cations thick, in a 2×1 cell, at its crystal's own lattice, bare, doped with 1 × (1 Ca for the host's cation and 1 O vacancy) in the cell. What changes is the compound."], "method": "Plane-wave PAW DFT in VASP 6.6.1, with static nuclei and a 600 eV cutoff, on a neutral periodic film of Hf23CaO47 with 14 Å of vacuum and a dipole correction. It was cut from the crystal's r²SCAN+rVV10 structure (indexed on a cell of 5.087, 5.183 and 5.249 Å at 90.0°, 99.3° and 90.0°), with a face of 10.174 × 5.183 Å at 90.0°. Energies are on a 1×2 k-mesh that is shifted off Γ. Levels are on a 1×2 one with Γ, which can miss a band's edge, and so are HSE06's energies, as differences from r²SCAN+rVV10's. One-shot HSE06 is HSE06's energy and levels on r²SCAN+rVV10's orbitals, without self-consistency. There is no vibrational energy, substrate or electrode. The cell has 24 cation sites, 4 in each layer, so the dopants aren't dilute. At each depth the learned potential PET-MAD, with an electrostatic term of ours, searched their sites and surroundings, from the undoped film's r²SCAN+rVV10 structure. The dopants stay in the named layers of cations, or for an anion beside them, and anything that only balances their charge may lie about a layer further. The middle is only 2 layers under a face's, so it isn't the bulk. It is both central layers, which dopants may share, so the sign of the vacuum's step there can depend on which the search took. r²SCAN+rVV10 relaxed the lowest few, with every atom free and steps from PET-MAD, and the other functionals' values are single points on the lowest that keeps the phase, or failing that the lowest. For the solution energy the undoped film takes up 1 cation of rock-salt CaO and gives off 1 cation of monoclinic HfO2. By our own mark, a doped film keeps its phase if the bonds of the half of its cations that lie furthest from the dopants are, as vectors, within 0.16 Å of the undoped film's on average.", "known_errors": ["r²SCAN+rVV10's segregation energies, against 4 estimated from annealed surfaces (Y in ZrO2 and Al2O3, Ca in MgO and Mg in Al2O3): 143% off on average (our mark is 50%), and 3 are too large in size; 4 of 4 have the right sign. This missed our marks. Their trends across dopants, and the solution energies, are unchecked.", "The crystals' ionisation energies in HSE06, one-shot or self-consistent, against 9 from photoemission on oxides and GaN: 7% off on average (our mark is 10%), and 3 are too large in size; the changes between them are 71% off (mark 50%), and 24 of 27 go the right way. This missed our marks.", "A search with twice the effort, from another seed, found a lower form, by over 0.05 eV a cell, in 3 of 35 of the dopants' depths that keep their phase. The largest gain was 1.05 eV a cell, or 70% of their mean solution energy.", "In PBEsol, Quantum ESPRESSO's energies for each area differ from VASP's by 1.1% on average, in 82 of our bare films.", "On average over the 348 of our bare HfO2 films that had both, one-shot HSE06 differs from self-consistent HSE06 by 0.3% in the energy for each area, +0.05 eV (+0.6%) in the ionisation energy and +0.13 eV (+2.5%) in the gap.", "Another code, our DFT code, with its own PAW files, puts the polar, antipolar and tetragonal crystals' r²SCAN+rVV10 energies over the monoclinic's within 2.1 meV per cation of VASP's, and within 3.5%.", "A dopant's own empty level may be further off. One-shot gaps are wider than self-consistent ones by 10% in TiO2, 32% in CeO2, and within 5% of them in our other compounds that had both.", "A doped film often has several nearly tied forms, and which is lowest can change the vacuum's step by 1 eV, or as much as its whole size."], "doubts": ["Some of these results are doubtful; see the notes after them."], "thickness_at_the_crystal's_density_nm": 1.55, "segregation_energy_eV_per_Ca": {"about": "The film's energy with the dopants there, over that with them in its middle.", "in the top layer": {"r²SCAN+rVV10": -2.742, "r²SCAN": -2.542, "PBEsol": -2.54, "LDA": -2.892, "one-shot HSE06": -2.432, "methods_agree_on_the_sign": "yes"}, "in the second layer": {"r²SCAN+rVV10": -1.387, "r²SCAN": -1.364, "PBEsol": -1.323, "LDA": -1.395, "one-shot HSE06": -1.473, "methods_agree_on_the_sign": "yes"}}, "about_the_edges": "Against the vacuum beside each face. The film's own edges are its last filled and first empty levels, wherever in the film they lie.", "the_undoped_film's_own_edges_eV": {"r²SCAN+rVV10": {"top": {"ionisation_energy": 7.4, "electron_affinity": 3.22}, "bottom": {"ionisation_energy": 7.4, "electron_affinity": 3.22}, "gap": 4.18}, "one-shot HSE06": {"top": {"ionisation_energy": 8.17, "electron_affinity": 2.78}, "bottom": {"ionisation_energy": 8.17, "electron_affinity": 2.78}, "gap": 5.39}}, "about_the_sites": "Coordinations are Hoppe's effective ones, with their weighted bond lengths, and charges are Bader's. A vacancy's place is the undoped film's O site that is left over when the others are paired with the doped film's anions. Those often move so that two or more sites share the vacancy, and another of them, a few Å away, could then as well have been given.", "with_the_dopants": {"in the top layer": {"search": "PET-MAD relaxed 582 starts, of which 0 left the phase, and r²SCAN+rVV10 relaxed 1. Of PET-MAD's starts, 10 came from the forms that like dopants or hosts take.", "r²SCAN+rVV10_change_in_the_bonds_far_from_them_A": 0.02, "that_change_in_each_layer_from_the_top_A": [0.71, 0.17, 0.06, 0.03, 0.01, 0.01], "solution_energy_eV_per_Ca": {"r²SCAN+rVV10": -0.951, "r²SCAN": -0.849, "PBEsol": -0.955, "LDA": -1.21, "one-shot HSE06": -0.814, "methods_agree_on_the_sign": "yes"}, "change_from_the_undoped_film_in_the_top's_vacuum_over_the_bottom's_eV": {"r²SCAN": -0.92, "PBEsol": -0.89, "LDA": -0.88}, "the_film's_own_edges_eV": {"r²SCAN+rVV10": {"top": {"ionisation_energy": 6.48, "electron_affinity": 2.46}, "bottom": {"ionisation_energy": 7.4, "electron_affinity": 3.37}, "gap": 4.03}, "one-shot HSE06": {"top": {"ionisation_energy": 7.25, "electron_affinity": 2.21}, "bottom": {"ionisation_energy": 8.16, "electron_affinity": 3.13}, "gap": 5.04}}, "r²SCAN+rVV10_sites": [{"what": "Ca", "depth_under_the_top_layer_A": -0.03, "coordination": 4.0, "bond_A": 2.292, "bader_charge_e": 1.61}, {"what": "O vacancy", "depth_under_the_top_layer_A": -1.17, "distances_to_those_before_A": [2.87]}]}, "in the second layer": {"search": "PET-MAD relaxed 648 starts, of which 0 left the phase, and r²SCAN+rVV10 relaxed 6. Of PET-MAD's starts, 24 came from the forms that like dopants or hosts take. The others ended +0.20, +0.45, +0.85, +1.06 and +1.12 eV from this one.", "r²SCAN+rVV10_change_in_the_bonds_far_from_them_A": 0.03, "that_change_in_each_layer_from_the_top_A": [0.67, 0.34, 0.1, 0.04, 0.02, 0.01], "solution_energy_eV_per_Ca": {"r²SCAN+rVV10": 0.404, "r²SCAN": 0.329, "PBEsol": 0.262, "LDA": 0.287, "one-shot HSE06": 0.145, "methods_agree_on_the_sign": "yes"}, "change_from_the_undoped_film_in_the_top's_vacuum_over_the_bottom's_eV": {"PBEsol": -0.53, "LDA": -0.52}, "the_film's_own_edges_eV": {"r²SCAN+rVV10": {"top": {"ionisation_energy": 6.86, "electron_affinity": 2.82}, "bottom": {"ionisation_energy": 7.41, "electron_affinity": 3.37}, "gap": 4.04}, "one-shot HSE06": {"top": {"ionisation_energy": 7.63, "electron_affinity": 2.48}, "bottom": {"ionisation_energy": 8.18, "electron_affinity": 3.03}, "gap": 5.15}}, "r²SCAN+rVV10_sites": [{"what": "Ca", "depth_under_the_top_layer_A": 2.2, "coordination": 6.3, "bond_A": 2.343, "bader_charge_e": 1.58}, {"what": "O vacancy", "depth_under_the_top_layer_A": -1.05, "distances_to_those_before_A": [3.65]}]}, "in the middle": {"search": "PET-MAD relaxed 589 starts, of which 24 left the phase, and r²SCAN+rVV10 relaxed 3. Of PET-MAD's starts, 17 came from the forms that like dopants or hosts take. The others ended +0.11 and +0.18 eV from this one.", "r²SCAN+rVV10_change_in_the_bonds_far_from_them_A": 0.04, "that_change_in_each_layer_from_the_top_A": [0.05, 0.12, 0.35, 0.22, 0.05, 0.02], "solution_energy_eV_per_Ca": {"r²SCAN+rVV10": 1.791, "r²SCAN": 1.694, "PBEsol": 1.585, "LDA": 1.682, "one-shot HSE06": 1.618, "methods_agree_on_the_sign": "yes"}, "change_from_the_undoped_film_in_the_top's_vacuum_over_the_bottom's_eV": {"PBEsol": 0.27, "LDA": 0.26}, "the_film's_own_edges_eV": {"r²SCAN+rVV10": {"top": {"ionisation_energy": 7.41, "electron_affinity": 3.69}, "bottom": {"ionisation_energy": 7.13, "electron_affinity": 3.41}, "gap": 3.72}, "one-shot HSE06": {"top": {"ionisation_energy": 8.18, "electron_affinity": 3.23}, "bottom": {"ionisation_energy": 7.9, "electron_affinity": 2.95}, "gap": 4.95}}, "r²SCAN+rVV10_sites": [{"what": "Ca", "depth_under_the_top_layer_A": 5.37, "coordination": 5.8, "bond_A": 2.275, "bader_charge_e": 1.57}, {"what": "O vacancy", "depth_under_the_top_layer_A": 5.81, "distances_to_those_before_A": [2.01]}]}}, "r²SCAN+rVV10_structure_with_the_dopants_in_the_top_layer": {"cell_A": [[10.174, 0.0, 0.0], [0.0, 5.183, 0.0], [0.0, 0.0, 29.2]], "fractional_positions": {"O": "0.2101 0.6768 0.7611; 0.0961 0.1395 0.7462; 0.4473 0.1922 0.7443; 0.9143 0.6142 0.7147; 0.4146 0.7069 0.6993; 0.7173 0.2399 0.6849; 0.2383 0.2639 0.6766; 0.6803 0.7385 0.6746; 0.1814 0.7713 0.6711; 0.9895 0.2803 0.6588; 0.4921 0.3140 0.6477; 0.9520 0.8139 0.6189; 0.4548 0.8248 0.6123; 0.7722 0.2523 0.5957; 0.2714 0.2647 0.5892; 0.7244 0.7387 0.5854; 0.2229 0.7516 0.5825; 0.0382 0.1838 0.5635; 0.5489 0.1652 0.5609; 0.9951 0.6788 0.5262; 0.4939 0.6669 0.5254; 0.8143 0.2400 0.5050; 0.3146 0.2415 0.5017; 0.7664 0.7550 0.4953; 0.2673 0.7540 0.4935; 0.0839 0.3213 0.4730; 0.5882 0.3280 0.4724; 0.5368 0.8274 0.4361; 0.0376 0.8209 0.4358; 0.8548 0.2588 0.4154; 0.3550 0.2594 0.4138; 0.8088 0.7455 0.4041; 0.3097 0.7468 0.4030; 0.6267 0.1779 0.3842; 0.1252 0.1800 0.3840; 0.5796 0.6754 0.3449; 0.0802 0.6777 0.3446; 0.8887 0.2325 0.3274; 0.3889 0.2321 0.3265; 0.8528 0.7467 0.3102; 0.3531 0.7463 0.3093; 0.6558 0.2975 0.2962; 0.1559 0.2984 0.2957; 0.6238 0.8036 0.2512; 0.1227 0.8045 0.2509; 0.8968 0.2919 0.2394; 0.3973 0.2913 0.2389", "Hf": "0.2842 0.9775 0.7283; 0.1005 0.4843 0.7177; 0.5519 0.4382 0.7073; 0.8332 0.5288 0.6459; 0.3301 0.5560 0.6366; 0.6232 0.0229 0.6276; 0.1183 0.0528 0.6248; 0.8760 0.9541 0.5530; 0.3812 0.9605 0.5495; 0.6613 0.4550 0.5376; 0.1610 0.4592 0.5352; 0.9192 0.5423 0.4621; 0.4219 0.5401 0.4608; 0.7037 0.0427 0.4479; 0.2035 0.0423 0.4465; 0.9640 0.9543 0.3714; 0.4650 0.9564 0.3710; 0.7440 0.4561 0.3583; 0.2443 0.4566 0.3576; 0.0080 0.5338 0.2788; 0.5082 0.5324 0.2786; 0.7769 0.0452 0.2706; 0.2768 0.0454 0.2701", "Ca": "0.8877 0.0324 0.7190"}}, "notes_on_the_results": {"doubts": ["With the dopants in the second layer, the O vacancy has ended at or partly at the top face, so the values there include its own segregation."]}, "run_times": ["a crystal's r²SCAN+rVV10 relaxation in VASP, with steps from PET-MAD (12 atoms): 473 s on 16 vCPUs (AMD EPYC).", "a search of the faces with the learned potential PET-MAD, 4 runs (36 to 72 atoms): 132 to 349 s each on 16 vCPUs (AMD EPYC, Intel Xeon).", "a film's r²SCAN+rVV10 relaxation in VASP, with steps from PET-MAD, 14 runs (36 to 72 atoms): 607 to 2,236 s each on 16 vCPUs (AMD EPYC, Intel Xeon).", "a search of the dopants' sites with the learned potential PET-MAD, 12 runs (71 atoms): 184 to 421 s each on 32 vCPUs (AMD EPYC, Intel Xeon).", "a search of the dopants' sites with the learned potential PET-MAD, 14 runs (71 atoms): 20 to 118 s each on 8 vCPUs (AMD EPYC, Intel Xeon).", "a film's single points in VASP, in r²SCAN+rVV10, r²SCAN, PBEsol and the LDA, with Bader's charges by critic2, 4 runs (71 to 72 atoms): 974 to 2,628 s each on 16 vCPUs (AMD EPYC, Intel Xeon).", "a film's one-shot HSE06 single point in VASP, after one in r²SCAN+rVV10, 4 runs (71 to 72 atoms): 590 to 1,459 s each on 16 vCPUs (AMD EPYC, Intel Xeon).", "a crystal's single points in VASP, in r²SCAN+rVV10, r²SCAN, PBEsol and the LDA, with Bader's charges by critic2, 2 runs (2 to 24 atoms): 56 to 471 s each on 8 vCPUs (AMD EPYC).", "a crystal's one-shot HSE06 single point in VASP, after one in r²SCAN+rVV10 (24 atoms): 163 s on 16 vCPUs (AMD EPYC).", "a crystal's r²SCAN+rVV10 relaxation in VASP, with steps from PET-MAD (2 atoms): 96 s on 8 vCPUs (AMD EPYC).", "a crystal's one-shot HSE06 single point in VASP, after one in r²SCAN+rVV10, 2 runs (2 to 12 atoms): 34 to 135 s each on 8 vCPUs (AMD EPYC).", "a crystal's single points in VASP, in r²SCAN+rVV10, r²SCAN, PBEsol and the LDA, with Bader's charges by critic2 (12 atoms): 176 s on 16 vCPUs (AMD EPYC)."]}